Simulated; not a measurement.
{"formula": "ZnGeN2", "space_group": "Pna2_1", "property": "relaxed structure and ground state", "method": {"name": "MS2", "program": "VASP 6.6.1", "in_general": "The crystal is relaxed with density functional theory in VASP, a plane-wave PAW code, using MS2, a meta-GGA functional, with spin. DFT starts from a learned potential's guess (PET-MAD or PET-OMat) where that lies near the starting structure, and from the starting structure too where the guess goes far. A few collinear magnetic orders are tried wherever a moment survives, and the relaxation keeps the starting symmetry unless such an order lowers it. All this is at 0 K, for perfectly ordered crystals, without zero-point energy, spin–orbit coupling, a Hubbard U or long-range dispersion forces. VASP gives the energies, forces and stresses, and our own optimiser moves the atoms and the cell, with the stress corrected for the finite cutoff. In our tests, runs on one structure settled in states up to 0.17 eV per atom apart, and volumes were up to 8% too small."}, "values": {"volume_Å3_per_atom": 11.32, "density_g_per_cm3": 6.09, "formation_energy_eV_per_atom": -0.236, "band_gap_eV": 1.88, "least_direct_gap_eV": 1.88, "magnetic_order": "none"}, "structure": {"cell": {"a": 5.443, "b": 6.419, "c": 5.186}, "sites": [["Zn", "4a", 0.0837, 0.1249, 0], ["Ge", "4a", 0.0768, 0.6256, 0.0003], ["N", "4a", 0.0666, 0.6105, 0.3593], ["N", "4a", 0.0974, 0.1397, 0.392]], "relaxed_in": "MS2", "starting_structure": "a measured one from the Crystallography Open Database", "before_relaxation": {"space_group": "Pna2_1", "cell": {"a": 5.454, "b": 6.441, "c": 5.194}, "sites": [["Zn", "4a", 0.083, 0.12, 0], ["Ge", "4a", 0.083, 0.625, 0], ["N", "4a", 0.07, 0.615, 0.365], ["N", "4a", 0.095, 0.14, 0.385]]}}, "measured": ["Measured at an unlisted temperature: a = 5.454 Å, b = 6.441 Å and c = 5.194 Å (Wintenberger et al., Materials Research Bulletin 8, 1049, 1973; COD 1528213). The relaxed volume is 0.7% smaller. In the measured cell, the relaxed fractional coordinates put every atom within 0.05 Å of its measured place."], "notes_on_the_results": {"notes": ["Relaxed ZnGeN₂: space group Pna2_1, 16 atoms in the primitive cell, 11.32 Å³ per atom, 6.09 g/cm³", "Neighbours: Zn has 4 N (1 at 2.02 and 3 at 2.04 Å) [ZnN₄ tetrahedron, angles 107 to 114°]. Ge has 4 N (1 at 1.85, 1 at 1.86 and 2 at 1.87 Å) [GeN₄ tetrahedron]. N1 has 2 Ge at 1.85 and 1.87 Å and 2 Zn at 2.02 and 2.04 Å. N2 has 2 Ge at 1.86 and 1.87 Å and 2 Zn at 2.04 Å. The shortest Zn–Ge distance is 3.13 Å, Ge–Ge 3.16 Å and Zn–Zn 3.16 Å.", "Formation energy: −0.236 eV per atom, from hcp Zn (space group P6_3/mmc), Ge (space group Fd-3m) and N₂ molecules.", "Magnetism: no moments survive from a start with parallel spins.", "Band gap (MS2): 1.88 eV, direct, at Γ."]}, "run_times": {"this_calculation": ["VASP, MS2 single point (16 atoms, 36 k-points, spin-polarised, light settings): 5.9 min on 4 vCPUs (AMD EPYC).", "VASP, MS2 single point (16 atoms, 120 k-points): 3.1 min on 16 vCPUs (Intel Xeon).", "The learned potential PET-OMat, finite-difference Hessian to precondition DFT's relaxation (16 atoms): 10 s on 4 vCPUs (Intel Xeon).", "VASP, MS2 relaxation (16 atoms, 36 k-points, 3 steps): 5.2 min on 16 vCPUs (Intel Xeon).", "VASP, MS2 single point with band energies (16 atoms, 54 k-points, bands at 97 k-points): 6.8 min on 16 vCPUs (Intel Xeon).", "Together these used 4.4 vCPU-hours."]}}